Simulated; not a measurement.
{"fragment": "Br2", "formula": "Br2", "face": "HfSi(210)", "about": "Part of a network of reactions for the thermal atomic layer deposition of HfSi on itself. The slab was cut from the crystal at rev-vdW-DF2's lattice (a = 6.878, b = 3.778, c = 5.234 Å), and is 6.0 Å thick, with its lowest 42% of atoms held and Si outermost. In rev-vdW-DF2 it had the lowest surface energy of 39 endings of 9 low-index faces that aren't polar, each in its smallest cell, at chemical potentials midway between those of the film's equilibria with its two neighbouring solids. In rev-vdW-DF2's tests of this slab with Cl, CO and an adatom, a finer k-mesh than the energies' moved an energy of adsorption by up to 0.004 eV (0.2%), a wider cell (where the site was the same) by 0.009 eV (0.5%), and more held layers by 0.07 eV (4.1%), where the percentages are of those energies' mean size.", "method": "Plane-wave PAW DFT. rev-vdW-DF2 made the structures and vibrations, from starts that learned potentials proposed, and r²SCAN+rVV10, optB88-vdW and RPBE are single points on those structures. optB88-vdW is close kin to rev-vdW-DF2, so their agreement shows little, and RPBE has no dispersion, so it binds large fragments too weakly. A star marks what is adsorbed. Each fragment is alone in its cell on a clean face, where a film that grows is crowded and rough. Energies are electronic, with no zero-point energy unless they say so. The slab is Hf24Si24, with its lowest 20 atoms held, in a cell of 1.07 nm² by 22.5 Å, with a dipole correction. Its k-mesh is 2×2 shifted for structures and 3×3 for energies, which are extrapolated from a Gaussian smearing of 0.2 eV. Each energy had a search for lower electronic states. rev-vdW-DF2's also tested for a magnet, and the other methods have spin only where it found one. Free molecules and solids were relaxed in rev-vdW-DF2 too, in cells and meshes of their own, and each method has one cutoff for them and the slab. Atoms count as bonded within 1.22 times the sum of their covalent radii plus 0.1 Å, and hollows of different stacking aren't told apart. Wavenumbers are with the slab held still, so by the reduced mass the stretch of a bond to one of its atoms is too low, by up to about half where that atom is much the lighter.", "search": "The learned potential PET-MAD relaxed 40 starts, which were made by docking it at random sites. Another learned potential relaxed 48 more starts. DFT relaxed 2 of the proposed structures.", "known_errors": ["Against 9 binding energies of H, O and small molecules on Ru, Rh and Ir, derived from measurements, the mean absolute error was 0.33 eV (29% of the mean size) in rev-vdW-DF2, 0.49 (43%) in r²SCAN+rVV10, 0.33 (29%) in optB88-vdW and 0.29 (25%) in RPBE. In rev-vdW-DF2, all of them were too strong. RPBE's error is mostly that of NH₃ and two alkanes, which it binds too weakly or not at all. In rev-vdW-DF2, 7 differences between them of over 0.2 eV (0.61 on average) were 25% off, and 100% had the right sign. So rev-vdW-DF2 missed our pass mark (0.2 eV and 25%, with differences under 50% off and 85% right in sign). Trends between faces are barely tested. No measured case had a halogen, a precursor or a large ligand, or was on Mo or a compound.", "A random 75 early fragments were searched again, about three times as hard and from another seed. In rev-vdW-DF2 that found a state over 0.1 eV lower (3% of a mean formation energy) in 6 of them, by at most 0.8 eV. The larger ones among them had had about 50 to 65 starts on PET-MAD, where later ones have 112."], "first_starts_that_became_something_else_on_PET-MAD": {"2 Br*": 40}, "outcome": "No minimum was found in which it stays whole. In rev-vdW-DF2 the lowest of its starts relaxed to 2 Br*.", "run_times": ["a search for a fragment's poses with the learned potential PET-MAD (50 atoms): 86 s on 16 vCPUs (AMD EPYC).", "relaxations with a learned potential, and not DFT (50 atoms): 6 s on one shared H100.", "rev-vdW-DF2 relaxation of a slab, 3 runs (48 to 50 atoms): 69 to 281 s each on 16 vCPUs (Intel Xeon).", "rev-vdW-DF2 single point on a slab, with a search for lower electronic states, 2 runs (48 atoms): 25 to 248 s each on 16 vCPUs (Intel Xeon).", "r²SCAN+rVV10 single point on a slab, with a search for lower electronic states (48 atoms): 90 s on 16 vCPUs (AMD EPYC).", "optB88-vdW single point on a slab, with a search for lower electronic states (48 atoms): 50 s on 16 vCPUs (AMD EPYC).", "RPBE single point on a slab, with a search for lower electronic states (48 atoms): 24 s on 16 vCPUs (AMD EPYC)."]}